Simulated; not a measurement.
{"formula": "Mg3MoN4", "space_group": "Pmn2_1", "property": "point defect", "of": {"defect": "Nb on Mo's site"}, "method": {"name": "HSE06 supercell at one k-point, with the atoms held where r²SCAN left them after a search in PBEsol, and corrected for its size", "program": "VASP 6.6.1, with our DFT code for the band gap and the permittivities, and pydefect 0.10.1 for the correction", "known_error": "Only two deep acceptors' levels were checked, which were 0.06 and 0.13 eV deeper than measured; it binds localised holes less deeply than our study in r²SCAN, by up to 2 eV in the widest gaps."}, "notes": ["Charges from +3 to −1 were calculated, in a supercell of 64 atoms whose images lie 10.3 Å apart. There, at one mean-value k-point, away from Γ, VASP relaxed 19 defect structures with PBEsol, and then, with r²SCAN, the best at each charge that the defect held. A relaxation stops, often at its first step in the second functional, once it is predicted to gain under 4 meV more in the first or 8 meV in the second, and that gain is counted. One that runs out of steps may have up to 50 meV left. The size correction (after Kumagai and Oba) uses a static permittivity of 8.6 to 10.8 by axis.", "Where Nb has a partly filled d or f shell, its levels are less sure, since its structures and spins come from semilocal functionals, and a hybrid too can misplace such a shell.", "This Nb has no valence electron left to give once the defect's charge is −1, so at +3 the further holes are on the host's atoms. Only the nearest neighbours are listed, so longer bonds may be left out.", "The remaining notes are on the crystal's structure and ground state.", "The gap in r²SCAN is typically 20 to 30% too narrow, by our tests."], "caution": "Some of these results are doubtful; see the notes after them.", "values": {"host_band_gap_eV": 4.25, "stable_charges": [3, 0, -1], "further_charges_may_be_stable": true, "transition_levels": [{"charges": "+3/0", "above_valence_band_eV": 0.5, "below_conduction_band_eV": 3.76}, {"charges": "0/-1", "above_valence_band_eV": 0.67, "below_conduction_band_eV": 3.58}]}, "structure": {"cell": {"a": 6.726, "b": 5.816, "c": 5.229}, "sites": [["Mg", "2a", 0, 0.1612, 0], ["Mg", "4b", 0.2476, 0.3309, 0.4993], ["Mo", "2a", 0, 0.8293, 0.4906], ["N", "2a", 0, 0.1351, 0.5969], ["N", "2a", 0, 0.8266, 0.1381], ["N", "4b", 0.2305, 0.6774, 0.5976]], "relaxed_in": "r²SCAN", "starting_structure": "a calculated one from the Materials Project"}, "ground_state": {"method": "r²SCAN", "program": "our DFT code", "energy_above_hull_meV_per_atom": 0, "magnetic_order": "none"}, "notes_on_the_results": {"notes": ["VASP then ran HSE06 on six of the defect's structures and on the perfect cell, with the atoms held. Those are the states that were stable in r²SCAN or might become so, with any other spin that lay lowest in PBEsol but that neither of the two could hold, and the hybrid hasn't tested any other charge. The valence-band top is the perfect cell's highest level, moved by r²SCAN's step from its k-point to the true top, and the gap of 4.3 eV is HSE06's by our DFT code.", "As the Fermi level rises through the gap, the defect's charge goes from +3 to 0, then −1. (+3/0) lies 0.50 eV above the valence-band top and 3.76 eV below the conduction-band bottom. It takes more than one electron at once (negative U), and there the charge +2 lies 0.00 eV higher and +1 lies 0.46 eV higher. (0/−1) lies 0.67 eV above the valence-band top and 3.58 eV below the conduction-band bottom.", "Counting from the valence-band top, the study from r²SCAN's energies, in the same gap, has (+3/0) unsettled at 0.30 eV; (0/−1) at 0.92 eV. That study's energy at a charge of 0 isn't plain r²SCAN's, whose self-interaction tends to spread a carrier. The trapped hole's energy is taken from its orbital, as calculated in the same structure without that carrier.", "At a charge of −1, it has 4 N at 1.93 to 1.97 Å, where Mo had 4 N at 1.84 to 1.87 Å. At a charge of 0, with one unpaired electron and 76% of the atoms' spin on three N and one Nb, it has 4 N at 1.94 to 1.97 Å, where Mo had 4 N at 1.84 to 1.87 Å. At a charge of +3, it has 5 N at 1.88 to 2.27 Å, where Mo had 4 N at 1.84 to 1.87 Å, and lies 0.9 Å off the site, and one N atom has moved 1.4 Å off its site, and two N have formed a bond of 1.26 Å.", "At a charge of +1, HSE06 leaves a force of 0.9 eV/Å, net of any in the perfect cell, on an atom of a localised state that misses being stable by 0.46 eV, so that state might gain up to some tenths of an eV by relaxing. With self-interaction taken out, the study in r²SCAN traps a hole 0.92 eV from the valence-band top, at a charge of 0. Methods can differ by half an eV or more on such a carrier, even on one structure.", "HSE06 often makes so wide a gap too narrow, by a few tenths of an eV or, in the widest, by over 2 eV, so levels may lie further from one edge or both than is given, and one just inside the true gap may be missed.", "The remaining notes are on the crystal's structure and ground state.", "Learned potentials relaxed some other structures of this formula and put them higher, and DFT didn't calculate them, so one may still be lower."]}, "run_times": {"this_property": ["Our DFT code, r²SCAN single point (16 atoms, 48 k-points): 7 s on 4 vCPUs (AMD EPYC 9R45).", "Our DFT code, HSE06 single point with band energies (16 atoms, 36 k-points, bands at 6 k-points): 66 s on 16 vCPUs (AMD EPYC).", "Our DFT code, r²SCAN single point with band energies (16 atoms, 108 k-points, bands at 4 k-points): 15 s on 4 vCPUs (AMD EPYC).", "Our DFT code, r²SCAN DFPT Γ-point phonons, permittivity and Born charges with their ground state (16 atoms, 48 k-points, further k-points of its own for the field's response): 91 s on 4 vCPUs (Intel Xeon 6975P-C).", "pydefect, finite-size charge corrections, 31 runs: 2 to 3 s each on 4 vCPUs (AMD EPYC), summing to 70 s.", "Its runs, timed or not, include those on the perfect crystal, and the semilocal search for the defect's structures."]}}